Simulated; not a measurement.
{"property": "hyperfine couplings of a paramagnetic defect, as ESR and ENDOR would see them", "host": "wurtzite GaN", "formula": "GaN", "defect": "B on a site of Ga next to an interstitial F", "symbol": "B_Ga–F_i", "charge": 0, "spin_S": "1/2", "method": "Every coupling is calculated by DFT, and not measured, in the plane-wave PAW program VASP 6.6.1 (a patched build), with the tensors as in Szász, Hornos, Marsman and Gali (Phys. Rev. B 88, 075202). Each is under its method's name: the screened hybrid HSE06; DD-PBE0, an unscreened hybrid with a share of 1/ε∞ = 0.184 of exact exchange (with ε∞ from r²SCAN in our DFT code); the meta-GGA r²SCAN; or the GGA PBEsol. With less exact exchange a trapped carrier tends to spread further. The cell has 156 sites, on r²SCAN's lattice from our DFT code, with the Γ point alone, a cutoff of 405 eV and the PAW files B, F, Ga_d_GW and N. The starting structure and the spin came from an earlier search over sites, shapes and spins, in r²SCAN and HSE06 in our DFT code. HSE06 relaxed it at that spin, aiming at forces under 0.05 eV/Å. Each method was then made self-consistent at that one structure and spin, from HSE06's orbitals. To show the one k-point's error, which is probably smaller in the hybrids, PBEsol was also run on a 2×2×2 Monkhorst–Pack mesh. The contact term includes VASP's perturbative term for the core's polarisation at B, F and N, which VASP finds with a GGA's potential in every method. It leaves out the frozen core's polarisation at Ga. The calculation is scalar-relativistic, with no spin–orbit coupling, and so has no g shift and no orbital term. It has no vibrations either. Nuclear spins, moments and abundances are from EasySpin's table, after Stone (IAEA INDC(NDS)-0658 and 0650).", "lab_check": "For nuclei other than transition-metal guests' own, the method passed its check against 73 measured couplings of 45 centres: HSE06's median error in a coupling's size was 7%, with 65 within 30%. DD-PBE0's was 7%, r²SCAN's 10% and PBEsol's 19%. HSE06's median error in 16 measured quadrupole couplings' sizes was 8%, and 58 of 71 centres had the point group of their source's model. Signs weren't checked, and many of the measured values were read from abstracts or from others' tables. Another 8 measured centres have no finished calculation.", "known_error": "In tests in HSE06 on a few centres, the largest coupling of the atom with the most spin changed by up to 7% in a cell twice as large (5 centres, in SiC, AlN, Si₃N₄ and HfO₂), by up to 3% with a higher cutoff and finer grids (9 centres), and by under 1% when relaxed further (10). In the first two of those tests, weaker couplings changed by up to 11% and 6%. All of those were at the Γ point. For five more centres in smaller cells of InGaZnO₄, In₂O₃ and ZnO, three of them at a mean-value point, the higher cutoff and finer grids changed none by over 4%. In narrower gaps the spin reaches further, and the errors are larger: for Se⁺ in Si, in PBEsol, 512 sites on a mesh changed the nearest Si's coupling by about 20%, and a weaker one by over a factor of two. Each PAW file was tested on a few small radicals or free ions, against all-electron X2C in PySCF in the same functional, with the coupling's operator by our own code. Each isotope below has VASP's error in a for the worst test with s-like spin, and for the worst with pure p or d spin, whose a comes from polarisation alone, where there was such a test. Those errors are percentages of the all-electron HSE06 value, and a positive one lies on the side away from zero. With p or d spin, much of r²SCAN's and PBEsol's difference from HSE06 in a is this error in the core's treatment, so b and the atoms' spins compare the functionals more fairly. The field gradients weren't tested in that way. Quadrupole couplings of B, Zn, Ga, Ge and In may be somewhat off. Searching 61 defects again, with three times the random moves, found a lower state at 7 of their 183 stable charges (4%).", "definitions": "Couplings are for H = S·A·I, with the state's whole spin S, and include the sign of the isotope's magnetic moment. The isotropic part a is the contact term. The axial part b is half of the dipolar principal value of largest size, so an axial tensor has a + 2b along its axis and a − b across it. At g = 2, 28.0 MHz splits a line by 1 mT. Vzz is the electric field gradient's principal value of largest size, and η is |Vxx − Vyy|/|Vzz|. In the methods other than HSE06, b and Vzz are from the principal values whose axes lie nearest to HSE06's. An atom's spin is the net spin, in electrons, of all the space that is nearer to it than to any other atom, so a vacancy's is shared among its neighbours. The parts by angular momentum are those within its PAW sphere, which misses much of a diffuse orbital and can take in some of a neighbour's. Places are in Å from the defect's middle. They and the axes are in the Cartesian frame of the primitive cell below. A small v is a vacancy.", "structure_in_HSE06": {"in_words": "One B lies 0.46 Å from a 4-fold site of Ga, with 1 F at 1.38 Å and 3 N at 1.62 to 1.63 Å. One F lies 0.92 Å from a 4-fold site of Ga, with 1 B at 1.38 Å and 4 N at 2.00 to 2.34 Å. Those two atoms are 1.38 Å apart.", "atoms_as_element_x_y_z_spin": ["B -0.57 -0.33 0.21 0.01", "F 0.57 0.33 -0.21 0.06", "N -1.74 0.58 -0.44 0.00", "N -0.36 -1.80 -0.44 0.00", "N -0.38 -0.22 1.83 0.00", "N 2.19 1.27 -0.93 0.83", "Ga 3.16 -0.08 0.01 0.00", "Ga 1.50 2.78 0.01 0.00", "Ga 1.52 0.88 -2.68 0.01"]}, "spin_on_all_atoms_by_element": {"HSE06": {"B": 0.01, "F": 0.06, "Ga": 0.01, "N": 0.92}, "DD-PBE0": {"B": 0.01, "F": 0.06, "Ga": 0.01, "N": 0.91}, "r²SCAN": {"B": 0.01, "F": 0.06, "Ga": 0.0, "N": 0.92}, "PBEsol": {"B": 0.01, "F": 0.07, "Ga": 0.02, "N": 0.89}, "PBEsol on the mesh": {"B": 0.01, "F": 0.07, "Ga": 0.03, "N": 0.89}}, "isotopes": {"¹⁹F": {"I": "1/2", "γ/2π_MHz/T": 40.078, "natural_abundance_percent": 100.0, "tests_on_radicals": {"with s-like spin": {"all_electron_a_in_HSE06_MHz": 999, "VASP's_error_percent": {"HSE06": -1, "r²SCAN": 7, "PBEsol": 0}}, "with pure p spin": {"all_electron_a_in_HSE06_MHz": 153, "VASP's_error_percent": {"HSE06": 32, "r²SCAN": 205, "PBEsol": 59}}, "VASP's_error_in_b_in_HSE06_percent": 1}}, "¹¹B": {"I": "3/2", "γ/2π_MHz/T": 13.663, "Q_barn": 0.04059, "natural_abundance_percent": 80.1, "tests_on_radicals": {"with s-like spin": {"all_electron_a_in_HSE06_MHz": 375, "VASP's_error_percent": {"HSE06": 1, "r²SCAN": 2, "PBEsol": 4}}, "with pure p spin": {"all_electron_a_in_HSE06_MHz": -22.0, "VASP's_error_percent": {"HSE06": 99, "r²SCAN": -81, "PBEsol": 5}}, "VASP's_error_in_b_in_HSE06_percent": 2}}, "¹⁴N": {"I": "1", "γ/2π_MHz/T": 3.078, "Q_barn": 0.02044, "natural_abundance_percent": 99.632, "tests_on_radicals": {"with s-like spin": {"all_electron_a_in_HSE06_MHz": 127, "VASP's_error_percent": {"HSE06": 2, "r²SCAN": 13, "PBEsol": 5}}, "with pure p spin": {"all_electron_a_in_HSE06_MHz": 26.2, "VASP's_error_percent": {"HSE06": 6, "r²SCAN": 67, "PBEsol": 22}}, "VASP's_error_in_b_in_HSE06_percent": 3}}, "⁶⁹Ga": {"I": "3/2", "γ/2π_MHz/T": 10.248, "Q_barn": 0.171, "natural_abundance_percent": 60.108, "tests_on_radicals": {"with s-like spin": {"all_electron_a_in_HSE06_MHz": 1783, "VASP's_error_percent": {"HSE06": -1, "r²SCAN": -3, "PBEsol": 0}}, "with pure p spin": {"all_electron_a_in_HSE06_MHz": -310, "VASP's_error_percent": {"HSE06": 22, "r²SCAN": 31, "PBEsol": 5}}, "VASP's_error_in_b_in_HSE06_percent": -2}}}, "about_the_shells": "No symmetry was imposed on the runs. The approximate point group has those of the crystal's operations that keep the nearby atoms within 0.07 Å (0.2 Å in a flexible network, if its bonds match), and the main spins and their couplings within 15%, in HSE06 or on a mesh if one was run. Spins and tensors are averaged over it, since the supercell and its k-point often have less symmetry than the defect. Where they split like nuclei by more than that, the group found is too low. A shell is the nuclei of one element that lie about as far from the defect's middle and whose principal values match within about 5% of the largest, by symmetry or by chance. Its values are their mean, and its place, neighbours and axis are those of one of them. Only the defect's own atoms, those with the most spin and the most strongly coupled are given, and none that lies nearly as close to the defect's image in the next cell. The values are for one frozen structure, whose spin can be gathered on fewer atoms than ESR finds. A real centre that hops or tunnels between like distortions shows their average, and one on another of the host's sites may differ.", "approximate_point_group": "Cs", "shells": [{"nucleus": "¹⁹F", "count": 1, "role": "the defect's own", "place_Å": "0.57 0.33 -0.21", "from_the_nearest_atom_with_the_most_spin_Å": 2.0, "neighbours": "1 B at 1.38 Å", "spin_on_each_atom": {"HSE06": 0.061, "DD-PBE0": 0.062, "r²SCAN": 0.061, "PBEsol": 0.068, "PBEsol on the mesh": 0.069}, "spin_in_its_sphere_in_HSE06": {"s": 0.01, "p": 0.044}, "isotropic_a_MHz": {"HSE06": 990, "DD-PBE0": 982, "r²SCAN": 988, "PBEsol": 934, "PBEsol on the mesh": 942}, "core's_part_of_a_in_HSE06_MHz": -52.6, "axial_b_MHz": {"HSE06": 103, "DD-PBE0": 105, "r²SCAN": 106, "PBEsol": 115, "PBEsol on the mesh": 115}, "principal_values_in_HSE06_MHz": [1196, 887, 886], "axis_of_b_in_HSE06": "0.78 0.45 -0.44"}, {"nucleus": "¹¹B", "count": 1, "role": "the defect's own", "place_Å": "-0.57 -0.33 0.21", "from_the_nearest_atom_with_the_most_spin_Å": 3.38, "neighbours": "1 F at 1.38 Å and 3 N at 1.62 to 1.63 Å", "spin_on_each_atom": {"HSE06": 0.011, "DD-PBE0": 0.012, "r²SCAN": 0.012, "PBEsol": 0.013, "PBEsol on the mesh": 0.013}, "spin_in_its_sphere_in_HSE06": {"s": 0.002, "p": 0.011}, "isotropic_a_MHz": {"HSE06": 8.43, "DD-PBE0": 8.57, "r²SCAN": 10.1, "PBEsol": 7.9, "PBEsol on the mesh": 7.88}, "core's_part_of_a_in_HSE06_MHz": -1.89, "axial_b_MHz": {"HSE06": 2.56, "DD-PBE0": 2.64, "r²SCAN": 2.74, "PBEsol": 2.83, "PBEsol on the mesh": 2.84}, "principal_values_in_HSE06_MHz": [13.6, 5.87, 5.87], "axis_of_b_in_HSE06": "0.83 0.48 -0.30", "quadrupole_coupling_eQVzz/h_MHz": {"HSE06": 0.73, "DD-PBE0": 0.73, "r²SCAN": 0.74, "PBEsol": 0.71, "PBEsol on the mesh": 0.7}, "η_in_HSE06": 0.06}, {"nucleus": "¹⁴N", "count": 1, "role": "the one with the most spin in HSE06", "place_Å": "2.19 1.27 -0.93", "neighbours": "3 Ga at 1.90 to 1.92 Å and 1 F at 2.00 Å", "spin_on_each_atom": {"HSE06": 0.828, "DD-PBE0": 0.815, "r²SCAN": 0.819, "PBEsol": 0.752, "PBEsol on the mesh": 0.753}, "spin_in_its_sphere_in_HSE06": {"s": 0.023, "p": 0.562}, "isotropic_a_MHz": {"HSE06": 35.6, "DD-PBE0": 33.0, "r²SCAN": 63.1, "PBEsol": 28.0, "PBEsol on the mesh": 27.7}, "core's_part_of_a_in_HSE06_MHz": -41.7, "axial_b_MHz": {"HSE06": 40.9, "DD-PBE0": 40.5, "r²SCAN": 41.1, "PBEsol": 36.9, "PBEsol on the mesh": 36.9}, "principal_values_in_HSE06_MHz": [117, -5.3, -5.27], "axis_of_b_in_HSE06": "0.83 0.48 -0.28", "quadrupole_coupling_eQVzz/h_MHz": {"HSE06": 3.99, "DD-PBE0": 3.93, "r²SCAN": 3.84, "PBEsol": 3.48, "PBEsol on the mesh": 3.49}, "η_in_HSE06": 0.08}, {"nucleus": "⁶⁹Ga", "count": 2, "place_Å": "3.16 -0.08 0.01", "from_the_nearest_atom_with_the_most_spin_Å": 1.9, "neighbours": "4 N at 1.90 to 1.94 Å", "spin_on_each_atom": {"HSE06": -0.005, "DD-PBE0": -0.004, "r²SCAN": -0.006, "PBEsol": -0.002, "PBEsol on the mesh": -0.002}, "spin_in_its_sphere_in_HSE06": {"s": -0.004, "p": -0.009, "d": 0.005}, "isotropic_a_MHz": {"HSE06": -60.2, "DD-PBE0": -54.8, "r²SCAN": -60.0, "PBEsol": -46.6, "PBEsol on the mesh": -46.1}, "axial_b_MHz": {"HSE06": 1.01, "DD-PBE0": 0.91, "r²SCAN": 1.23, "PBEsol": 0.78, "PBEsol on the mesh": 0.77}, "principal_values_in_HSE06_MHz": [-62.1, -60.3, -58.2], "quadrupole_coupling_eQVzz/h_MHz": {"HSE06": -21.7, "DD-PBE0": -21.4, "r²SCAN": -21.3, "PBEsol": -20.6, "PBEsol on the mesh": -20.7}, "η_in_HSE06": 0.66}, {"nucleus": "⁶⁹Ga", "count": 1, "place_Å": "1.52 0.88 -2.68", "from_the_nearest_atom_with_the_most_spin_Å": 1.92, "neighbours": "4 N at 1.92 to 1.95 Å", "spin_on_each_atom": {"HSE06": 0.005, "DD-PBE0": 0.006, "r²SCAN": 0.004, "PBEsol": 0.008, "PBEsol on the mesh": 0.008}, "spin_in_its_sphere_in_HSE06": {"s": -0.002, "p": -0.004, "d": 0.008}, "isotropic_a_MHz": {"HSE06": -42.5, "DD-PBE0": -37.9, "r²SCAN": -43.8, "PBEsol": -28.9, "PBEsol on the mesh": -28.4}, "axial_b_MHz": {"HSE06": 2.54, "DD-PBE0": 2.53, "r²SCAN": 2.68, "PBEsol": 2.44, "PBEsol on the mesh": 2.56}, "principal_values_in_HSE06_MHz": [-46.2, -43.9, -37.4], "axis_of_b_in_HSE06": "-0.61 -0.35 0.71", "quadrupole_coupling_eQVzz/h_MHz": {"HSE06": 26.4, "DD-PBE0": 26.0, "r²SCAN": 25.7, "PBEsol": 24.4, "PBEsol on the mesh": 24.5}, "η_in_HSE06": 0.0}, {"nucleus": "⁶⁹Ga", "count": 2, "place_Å": "3.02 5.49 0.04", "from_the_nearest_atom_with_the_most_spin_Å": 4.41, "neighbours": "4 N at 1.90 to 1.96 Å", "spin_on_each_atom": {"HSE06": 0.005, "DD-PBE0": 0.005, "r²SCAN": 0.006, "PBEsol": 0.007, "PBEsol on the mesh": 0.007}, "spin_in_its_sphere_in_HSE06": {"s": 0.001, "p": 0.005, "d": 0.001}, "isotropic_a_MHz": {"HSE06": 21.8, "DD-PBE0": 22.7, "r²SCAN": 25.3, "PBEsol": 25.9, "PBEsol on the mesh": 28.3}, "axial_b_MHz": {"HSE06": 3.28, "DD-PBE0": 3.47, "r²SCAN": 3.69, "PBEsol": 4.41, "PBEsol on the mesh": 4.35}, "principal_values_in_HSE06_MHz": [28.3, 18.5, 18.5], "axis_of_b_in_HSE06": "-0.06 0.93 0.36", "quadrupole_coupling_eQVzz/h_MHz": {"HSE06": 7.07, "DD-PBE0": 7.01, "r²SCAN": 6.98, "PBEsol": 6.65, "PBEsol on the mesh": 6.72}, "η_in_HSE06": 0.61}, {"nucleus": "¹⁴N", "count": 2, "place_Å": "4.76 0.83 -0.61", "from_the_nearest_atom_with_the_most_spin_Å": 2.63, "neighbours": "4 Ga at 1.90 to 1.96 Å", "spin_on_each_atom": {"HSE06": 0.029, "DD-PBE0": 0.031, "r²SCAN": 0.031, "PBEsol": 0.04, "PBEsol on the mesh": 0.039}, "spin_in_its_sphere_in_HSE06": {"s": 0.003, "p": 0.021}, "isotropic_a_MHz": {"HSE06": 7.4, "DD-PBE0": 7.3, "r²SCAN": 7.95, "PBEsol": 6.98, "PBEsol on the mesh": 7.25}, "core's_part_of_a_in_HSE06_MHz": -1.43, "axial_b_MHz": {"HSE06": 1.78, "DD-PBE0": 1.85, "r²SCAN": 1.93, "PBEsol": 2.22, "PBEsol on the mesh": 2.18}, "principal_values_in_HSE06_MHz": [11.0, 5.68, 5.55], "axis_of_b_in_HSE06": "0.95 -0.24 0.22", "quadrupole_coupling_eQVzz/h_MHz": {"HSE06": -0.78, "DD-PBE0": -0.76, "r²SCAN": -0.77, "PBEsol": -0.65, "PBEsol on the mesh": -0.65}, "η_in_HSE06": 0.11}, {"nucleus": "⁶⁹Ga", "count": 2, "place_Å": "4.62 0.81 -2.57", "from_the_nearest_atom_with_the_most_spin_Å": 2.97, "neighbours": "4 N at 1.94 to 1.96 Å", "spin_on_each_atom": {"HSE06": 0.001, "DD-PBE0": 0.001, "r²SCAN": 0.001, "PBEsol": 0.002, "PBEsol on the mesh": 0.002}, "spin_in_its_sphere_in_HSE06": {"p": -0.001, "d": 0.001}, "isotropic_a_MHz": {"HSE06": -3.62, "DD-PBE0": -3.16, "r²SCAN": -2.81, "PBEsol": -1.39, "PBEsol on the mesh": -1.97}, "axial_b_MHz": {"HSE06": 0.58, "DD-PBE0": 0.59, "r²SCAN": 0.52, "PBEsol": 0.7, "PBEsol on the mesh": 0.7}, "principal_values_in_HSE06_MHz": [-4.32, -4.07, -2.46], "axis_of_b_in_HSE06": "0.90 -0.32 -0.31", "quadrupole_coupling_eQVzz/h_MHz": {"HSE06": 6.54, "DD-PBE0": 6.51, "r²SCAN": 6.46, "PBEsol": 6.38, "PBEsol on the mesh": 6.44}, "η_in_HSE06": 0.13}], "agreement_between_methods": {"about": "Each is against HSE06. The overlap is 1 − Σ|s − s′|/Σ(|s| + |s′|) over all atoms, and is 1 where their spins are the same. The counts and the mean are over the shells above that have a principal value of 5 MHz or more in HSE06, and the mean is of the changes' sizes, in the principal value whose axis lies nearest to that of HSE06's largest.", "DD-PBE0": {"overlap_of_the_atoms'_spins": 0.99, "shells_with_the_same_sign_of_a": "7 of 7", "same_strongest_shell": true, "mean_change_in_the_largest_principal_value_percent": 4}, "r²SCAN": {"overlap_of_the_atoms'_spins": 0.99, "shells_with_the_same_sign_of_a": "7 of 7", "same_strongest_shell": true, "mean_change_in_the_largest_principal_value_percent": 9}, "PBEsol": {"overlap_of_the_atoms'_spins": 0.93, "shells_with_the_same_sign_of_a": "7 of 7", "same_strongest_shell": true, "mean_change_in_the_largest_principal_value_percent": 13}}, "host_crystal": {"space_group": "P6_3mc", "primitive_cell_Å": ["3.1839 0.0000 0.0000", "-1.5920 2.7574 0.0000", "0.0000 0.0000 5.1846"], "supercell_matrix": [[3, -1, 1], [-2, -3, 2], [1, -2, -2]], "nearest_image_Å": 12.6}, "run_times": ["a rough start in PBEsol or PBEsol+U, an HSE06 relaxation, and the couplings in HSE06 and then in the three other methods, and in PBEsol on a mesh, in VASP (157 atoms): 11,362 s on 32 vCPUs (Intel Xeon)."]}